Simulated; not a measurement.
{"step": "PO* → O* + P*", "face": "C54-TiSi₂(111)", "about": "Part of a survey of atoms and small clusters of C, B, Si and P, some with N or O, which a precursor or co-reactant might leave in the thermal atomic layer deposition of TiSi2 on itself. The slab was cut from the crystal at rev-vdW-DF2's lattice (a = 4.805, b = 8.267, c = 8.541 Å), and is 6.9 Å thick, with its lowest 42% of atoms held and Si outermost. In rev-vdW-DF2 it had the lowest surface energy of 26 endings of 9 low-index faces that aren't polar, each in its smallest cell, at chemical potentials midway between those of the film's equilibria with its two neighbouring solids. In rev-vdW-DF2's tests of this slab with Cl, CO and an adatom, a finer k-mesh than the energies' moved an energy of adsorption by up to 0.01 eV (1.1%), a wider cell (where the site was the same) by 0.006 eV (0.5%), and more held layers by 0.04 eV (3.5%), where the percentages are of those energies' mean size. The film is taken to be this form of the crystal, though it may grow in another, or be amorphous.", "method": "Plane-wave PAW DFT in our DFT code. rev-vdW-DF2 made the structures and vibrations, from starts that learned potentials proposed, and r²SCAN+rVV10, optB88-vdW and RPBE are single points on those structures. optB88-vdW is close kin to rev-vdW-DF2, so their agreement shows little, and RPBE has no dispersion, so it binds large fragments too weakly. A star marks what is adsorbed. Each fragment is alone in its cell on a clean face, where a film that grows is crowded and rough. Energies are electronic, with no zero-point energy unless they say so. The slab is Ti24Si48, with its lowest 30 atoms held, in a cell of 1.36 nm² by 22.5 Å, with a dipole correction. Its k-mesh is 2×2 shifted for structures and 3×3 for energies, which are extrapolated from a Gaussian smearing of 0.2 eV. Each energy had a search for lower electronic states. rev-vdW-DF2's also tested for a magnet, and the other methods have spin only where it found one. Wavenumbers are with the slab held still, so by the reduced mass the stretch of a bond to one of its atoms is too low, by up to about half where that atom is much the lighter. Reactants and products are each at their lowest found, and apart, from runs that aren't among those timed here. Atoms count as bonded within 1.22 times the sum of their covalent radii plus 0.1 Å, and hollows of different stacking aren't told apart.", "search": "The learned potential PET-MAD began 18 scans and 40 guesses with the bonds half made, and refined the lowest, which it also tried at 24 other places. Another learned potential climbed from 32 copies of the lowest tops. DFT tried 4 of the lowest paths, and a lower one may exist. Moves between sites and conformers are taken to be faster than the step. One calculator jumped between all these structures, which is the likely cause of any warning on its trajectory's energy.", "known_errors": ["Against 15 barriers of small molecules on Ru, Rh, Ir and NiAl, derived from measurements (three are those of functionals that match molecular beams, one of them RPBE), the mean absolute error was 0.41 eV (46% of the mean size) in rev-vdW-DF2, 0.50 (55%) in r²SCAN+rVV10, 0.35 (39%) in optB88-vdW and 0.16 (18%) in RPBE. On average rev-vdW-DF2 put the 7 from the gas 0.56 eV (77%) too low, the 5 splittings on the surface 0.29 eV (31%) too low and the 3 recombinations 0.28 eV (22%) too high. In rev-vdW-DF2, 29 differences between them of over 0.2 eV (0.87 on average) were 58% off, and 86% had the right sign. So rev-vdW-DF2 missed our pass mark (0.2 eV and 25%, with differences under 50% off and 85% right in sign). RPBE met it. Trends between faces are barely tested. No measured case had a halogen, a precursor or a large ligand, or was on Mo or a silicide.", "No measured case had B, Si, P, a bare cluster or a C–C scission, and the error in an energy of formation grows with each atom.", "A random 162 steps were searched again on PET-MAD alone, about three times as hard and from another seed. In rev-vdW-DF2 its top was over 0.1 eV lower (about 14% of a typical barrier) in 24, and that much higher in 11. Only 10 of the lower ones were converged saddles that lead to the products, and those were at most 0.5 eV lower.", "As a test of the program alone, VASP made r²SCAN+rVV10 single points on the same structures for 1099 steps of smaller fragments without spin. Its barriers differed from our DFT code's by a mean 0.004 eV (0.6% of their mean size), and by at most 0.03."], "outcome": "The top is a saddle that was converged on DFT's forces, with a negative curvature along its mode. DFT relaxations from its two sides gave the structures before and after it. Those could stop at 0.05 eV/Å, so either may be a shelf and no true minimum.", "top_above_the_reactants_eV": {"rev-vdW-DF2": 0.16, "r²SCAN+rVV10": 0.2, "optB88-vdW": 0.17, "RPBE": 0.17, "range": "0.04 eV, 23% of their mean size (0.04 eV without RPBE)"}, "reaction_energy_eV": {"rev-vdW-DF2": -0.96, "r²SCAN+rVV10": -1.05, "optB88-vdW": -0.95, "RPBE": -0.93, "range": "0.12 eV, 12% of their mean size (0.10 eV without RPBE)", "signs": "agree"}, "rates": {"about": "By transition-state theory, at kT/h over the highest in free energy of the top and the two sides, with no tunnelling, diffusion or count of equivalent paths. Where two fragments meet, a constant is per site, and is to be multiplied by both coverages. The adsorbate's atoms vibrate harmonically on a rigid slab, with imaginary modes and those under 50 cm⁻¹ raised to that, which understates the entropy of what is loosely bound.", "°C": [200, 300, 400], "forward": {"rev-vdW-DF2_zero_point_change_to_the_top_eV": -0.02, "rev-vdW-DF2_prefactor_over_the_top_at_300_°C_per_s": "6.3e+12", "log10_rate_constant_per_s": {"rev-vdW-DF2": [11.3, 11.6, 11.8], "r²SCAN+rVV10": [10.9, 11.3, 11.5], "optB88-vdW": [11.2, 11.5, 11.7], "RPBE": [11.1, 11.5, 11.7], "range": [0.4, 0.3, 0.3], "range_without_RPBE": [0.4, 0.3, 0.3]}}, "backward": {"rev-vdW-DF2_zero_point_change_to_the_top_eV": -0.03, "rev-vdW-DF2_prefactor_over_the_top_at_300_°C_per_s": "4.6e+12", "log10_rate_constant_per_s": {"rev-vdW-DF2": [1.0, 3.1, 4.5], "r²SCAN+rVV10": [-0.4, 1.9, 3.6], "optB88-vdW": [1.0, 3.1, 4.5], "RPBE": [1.2, 3.2, 4.6], "range": [1.6, 1.3, 1.0], "range_without_RPBE": [1.4, 1.2, 0.9]}}}, "in_rev-vdW-DF2": {"apart": {"PO*": "O to 1 Si and 1 Ti; P to 2 Si and 1 Ti", "O*": "O to 1 Si and 1 Ti", "P*": "P to 2 Si and 2 Ti"}, "along_the_path": {"before": {"eV_against_the_top_on_the_structures_mesh": -0.16, "parting_O1–P2_Å": 1.74, "bonded": "O to 1 Si and 1 Ti; P to 2 Si and 1 Ti"}, "top": {"eV_against_the_top_on_the_structures_mesh": 0.0, "parting_O1–P2_Å": 2.08, "bonded": "O to 1 Si and 1 Ti; P to 2 Si and 1 Ti"}, "after": {"eV_against_the_top_on_the_structures_mesh": -0.96, "parting_O1–P2_Å": 3.25, "bonded": "O to 1 Si and 1 Ti; P to 2 Si and 2 Ti"}}, "at_the_top": {"bonds_to_the_slab_Å": {"O1–Si(s)": [1.68], "O1–Ti(s)": [2.17], "P2–Si(s)": [2.29, 2.35], "P2–Ti(s)": [2.49]}, "own_bonds_Å": {"O1–P2": 2.08}, "bader_charge_e": -1.89, "bader_charges_e": {"O1": -1.37, "P2": -0.52}, "work_function_eV": {"clean": 4.68, "with_it": 4.77}, "d_band_centre_of_the_bonded_atoms_when_clean_eV": 1.13, "largest_move_of_a_slab_atom_Å": 0.34, "wavenumbers_cm-1": "252i 176 252 275 296 532", "structure_Å": "O1 0.00 0.00 0.95; P2 2.02 0.49 1.08; Ti(s) 0.66 0.69 -1.00; Si(s) -0.79 -1.22 0.11; Si(s) 2.65 -0.87 -0.66; Si(s) 2.01 2.67 0.20"}}, "run_times": ["a search for a fragment's poses with the learned potential PET-MAD (74 atoms): 146 s on 16 vCPUs (AMD EPYC).", "a search for a step's saddles with the learned potential PET-MAD (74 atoms): 535 s on 16 vCPUs (Intel Xeon).", "rev-vdW-DF2 search for a saddle and its ends in our DFT code, with the learned potential PET-MAD choosing the steps, 2 runs (74 atoms): 289 to 438 s each on 16 vCPUs (AMD EPYC, Intel Xeon).", "rev-vdW-DF2 relaxation of a slab in our DFT code (72 atoms): 25 s on 16 vCPUs (AMD EPYC).", "rev-vdW-DF2 single point on a slab in our DFT code, with a search for lower electronic states, 3 runs (72 to 74 atoms): 15 to 589 s each on 16 vCPUs (AMD EPYC, Intel Xeon).", "r²SCAN+rVV10 single point on a slab in our DFT code, with a search for lower electronic states, 2 runs (72 to 74 atoms): 68 to 86 s each on 16 vCPUs (AMD EPYC).", "optB88-vdW single point on a slab in our DFT code, with a search for lower electronic states, 2 runs (72 to 74 atoms): 23 to 42 s each on 16 vCPUs (AMD EPYC).", "RPBE single point on a slab in our DFT code, with a search for lower electronic states, 2 runs (72 to 74 atoms): 22 to 31 s each on 16 vCPUs (AMD EPYC).", "searches for saddles and their ends with a learned potential, and not DFT (74 atoms): 32 s on one shared H100.", "rev-vdW-DF2 force constants of an adsorbate by finite differences in our DFT code (74 atoms): 132 s on 16 vCPUs (AMD EPYC)."]}